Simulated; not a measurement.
{"formula": "TiAl3", "space_group": "I4/mmm", "property": "vacancy", "of": {"defect": "Ti vacancy", "site": ["Ti", "4e", 0, 0, 0.0583], "charge": 0}, "method": {"name": "r²SCAN supercell, relaxed in a fixed cell", "program": "dft", "known_error": "In 25 pure metals the vacancy's energy was 0.3 eV from the measured one on average and up to 1.1 eV off; no alloy or metallic compound was checked, and of magnetic compounds only two oxides, whose O vacancies were 0.3 and 0.9 eV too high."}, "notes": ["It is in a supercell of 80 atoms that repeats every 8.6 Å.", "In the compound the chemical potential of Ti is at most its element's, and wherever it is lower, the vacancy costs less by as much.", "An element's sites are numbered in the order in which the structure lists them."], "values": {"formation_energy_with_its_atom_put_in_its_element_eV": 2.35, "the_same_with_no_atom_moved_eV": 2.5, "element_as": "ω-Ti (space group P6/mmm, lower in r²SCAN than its usual form)", "change_of_net_moment_muB": 0.0}, "structure": {"cell": {"a": 3.853, "c": 33.607}, "sites": [["Ti", "4e", 0, 0, 0.0583], ["Ti", "4e", 0, 0, 0.3136], ["Al", "4c", 0, 0.5, 0], ["Al", "4d", 0, 0.5, 0.25], ["Al", "4e", 0, 0, 0.1873], ["Al", "4e", 0, 0, 0.4377], ["Al", "8g", 0, 0.5, 0.1236]], "relaxed_in": "r²SCAN", "starting_structure": "a calculated one from the Materials Cloud three-dimensional crystals database, as copied in the data set Massive Atomic Diversity"}, "ground_state": {"method": "r²SCAN", "program": "dft", "energy_above_hull_meV_per_atom": 0, "magnetic_order": "none"}, "notes_on_the_results": {"notes": ["Of the sites that DFT relaxed, the cheapest is Ti1.", "Relaxing moves the nearest atoms: 12 Al by between 0.09 Å inwards and 0.02 Å outwards.", "A learned potential (PET-OMat) gave DFT its first guesses, and found no other low minimum by pushing the atoms around this vacancy. Also relaxed: Ti2, 0.35 eV higher (its largest move is Al's 0.11 Å)."]}, "run_times": {"this_property": ["The learned potential PET-OMat, relaxations of a supercell with a vacancy (79 atoms, 2 defect positions): 58 s on 16 vCPUs (AMD EPYC).", "r²SCAN relaxation in a fixed cell, 3 runs (18 k-points, 4 steps): from 4.9 min (79 atoms) to 5.1 min (80 atoms) on 16 vCPUs (Intel Xeon), summing to 15 min.", "r²SCAN single point, 8 runs: from 48 s (16 atoms, 700 k-points) to 9.1 min (79 atoms, 140 k-points) on 16 vCPUs, summing to 32 min.", "r²SCAN single point (16 atoms, 90 k-points): 20 s on 4 vCPUs (Intel Xeon).", "Together these used 13 vCPU-hours.", "Its runs, timed or not, include those on the perfect crystal, but not any shared ones behind its element's energy."]}}